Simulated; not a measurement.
{"formula": "Sr6HfO8", "space_group": "Fm-3m", "property": "spin–orbit splittings at the band edges", "method": {"name": "r²SCAN with spin–orbit coupling", "program": "dft", "known_error": "In our tests on 11 semiconductors with no atom heavier than tellurium, r²SCAN's split-off energies were typically 5% under the measured ones (in Carrier and Wei, arXiv:cond-mat/0403409), while its gaps are usually too narrow, and its spin splittings have had only one test against measurement (Sakano et al., arXiv:1205.3005)."}, "notes": ["The bands, and so the gap, were made self-consistent with spin–orbit coupling, with no atom moved.", "The crystal has an inversion, which with time reversal keeps every level twofold, so no band's spins are split.", "The remaining notes are on the crystal's structure and ground state.", "The gap in r²SCAN is typically 20 to 30% too narrow, by our tests."], "structure": {"cell": {"a": 10.133}, "sites": [["Sr", "24d", 0, 0.25, 0.25], ["Hf", "4a", 0, 0, 0], ["O", "8c", 0.25, 0.25, 0.25], ["O", "24e", 0.2098, 0, 0]], "relaxed_in": "r²SCAN", "starting_structure": "a calculated one, made by putting other elements into a structure from the Materials Project or the Crystallography Open Database and relaxing it with the learned potential PET-OMat"}, "values": {"r²SCAN_gap_without_the_coupling_eV": 4.14, "r²SCAN_gap_with_the_coupling_eV": 4.11, "valence_top_at": "Γ", "conduction_bottom_at": "Γ", "valence_spin_splitting_meV": 0, "valence_spin_splitting_coefficient_α_eV_Å": 0, "conduction_spin_splitting_meV": 0, "conduction_spin_splitting_coefficient_α_eV_Å": 0}, "ground_state": {"method": "r²SCAN", "program": "dft", "energy_above_hull_meV_per_atom": 24, "magnetic_order": "none"}, "notes_on_the_results": {"notes": ["Without the coupling, the valence edge at Γ is a threefold level. With it, the second pair of levels there lies under 1 meV lower than the first, and the third 77 meV lower. The closest fit to one threefold level has a split-off energy of 77 meV. That doesn't count as a value, since without the coupling another level lies only 168 meV beyond it, and may be among those pairs.", "Without the coupling, the conduction edge isn't a threefold level that lies clear of the other bands, so it gets no split-off energy."]}, "run_times": {"this_property": ["r²SCAN+SOC single point with band energies (15 atoms, 4×4×4 k-mesh, with a search for the band edges): 96 s on 16 vCPUs (Intel Xeon)."]}}